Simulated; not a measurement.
{"formula": "GdNiP", "space_group": "P6_3/mmc", "property": "band gap", "method": {"name": "HSE06, without phonons or spin–orbit coupling", "program": "dft", "known_error": "In our tests HSE06 closed several narrow gaps, of up to 0.3 eV, and an optical one of 0.75 eV. A zero can also be false where the real crystal has a lower symmetry."}, "notes": ["The run keeps the crystal's symmetry, so it could miss a gap that needs orbitals or charges to order.", "The remaining notes are on the crystal's structure and ground state.", "r²SCAN can choose the wrong magnetic order in a metal."], "structure": {"cell": {"a": 3.887, "c": 15.821}, "sites": [["Gd", "2a", 0, 0, 0], ["Gd", "2b", 0, 0, 0.25], ["Ni", "4f", "1/3", "2/3", 0.1259], ["P", "4f", "1/3", "2/3", 0.624]], "relaxed_in": "r²SCAN", "starting_structure": "a calculated one from the Open Quantum Materials Database"}, "values": {"band_gap_eV": 0.0}, "ground_state": {"method": "r²SCAN", "program": "dft", "energy_above_hull_meV_per_atom": 0, "band_gap_eV": 0.0, "magnetic_order": "ferromagnetic"}, "notes_on_the_results": {"notes": ["Neither spin has a gap at the Fermi level in HSE06."]}, "run_times": {"this_property": ["HSE06 single point with band energies, 2 runs (12 atoms, 98 k-points, bands at 7 k-points, spin-polarised): 6.1 to 6.8 min each on 16 vCPUs (AMD EPYC).", "PBEsol+U single point, 2 runs (12 atoms, 16 k-points, spin-polarised): 5 to 6 s each on 4 vCPUs.", "PBEsol+U search for the lowest filling of the orbitals (12 atoms, 16 k-points, spin-polarised, light settings): 13 s on 4 vCPUs (Intel Xeon 6975P-C).", "Together these used 3.5 vCPU-hours."]}}